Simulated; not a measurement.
{"formula": "Re3B", "space_group": "Cmcm", "property": "orbital make-up of the electronic states", "method": {"name": "r²SCAN, with Löwdin's projections of the states", "program": "our DFT code", "known_error": "In our tests on 61 crystals, our DFT code and VASP agreed within 0.05 eV on a centre and 1 point on a share nine times in ten, but another choice of orbitals often changes a share by 10 to 60% of itself, and typically moves a centre by 0.1 eV, or by 0.3 for an early metal's d and 0.7 for a metal's p."}, "notes": ["Our DFT code projects the states on free atoms' orbitals, made orthogonal by Löwdin's method, and our own script averages over energy, so counts and shares are approximate.", "A shell's centre is the mean energy of the middle 80% of its filled states, over all its element's atoms, and its marks are the means around their 10% and 90% points. Its count includes its share of the bonds, so a formally empty shell has one too.", "Energies are from the Fermi level, and states are counted down to −12 eV, or −17 for B 2p. A shell may have gaps between its marks, so its centre is a mean and needn't be a level. Weight in a distant band can pull a mark far out, and the centre too.", "Densities of states are of both spins, and are converged to about 5%, except beside narrow peaks and in dips. Those at the Fermi level are averaged over about 0.1 eV, so beside a steep edge they take in its tail.", "The rest of the states lies in shells that aren't named, such as most elements' outer s, or in no orbital, as between the atoms. Most metals' empty p shells aren't projected on, so their neighbours' counts and shares take in part of that weight.", "These states are calculated without spin–orbit coupling, which would split Re 5d."], "structure": {"cell": {"a": 2.897, "b": 9.341, "c": 7.279}, "sites": [["Re", "4c", 0, 0.0754, 0.25], ["Re", "8f", 0, 0.3665, 0.0646], ["B", "4c", 0, 0.7542, 0.25]], "relaxed_in": "r²SCAN", "starting_structure": "a measured one from the Crystallography Open Database"}, "values": {"filled_shells": {"Re 5d": {"electrons_per_atom": 5.9, "centre_eV": -3.78, "lower_mark_eV": -7.1, "upper_mark_eV": -1.0}, "B 2p": {"electrons_per_atom": 2.6, "centre_eV": -5.35, "lower_mark_eV": -8.1, "upper_mark_eV": -2.1}}, "states_at_the_fermi_level_per_eV_per_atom": 0.54, "mean_states_per_eV_per_atom_in_ranges_from_the_fermi_level": {"−1.5 to 0 eV": 0.49, "−0.3 to 0 eV": 0.52, "0 to 0.3 eV": 0.52, "0 to 1.5 eV": 0.56}, "shares_at_the_fermi_level_percent": {"Re 5d": 92, "B 2p": 4, "the rest": 4}, "states_at_the_fermi_level_per_eV_per_atom_of_its_element": {"Re 5d": 0.67, "B 2p": 0.092}}, "ground_state": {"method": "r²SCAN", "program": "our DFT code", "energy_above_hull_meV_per_atom": 0, "magnetic_order": "none"}, "notes_on_the_results": {"notes": ["Within 1.5 eV of the Fermi level the density of states, per eV and atom and averaged over about 0.1 eV, is highest (0.74) at the lower end of that range. Within 1.5 eV of the Fermi level it is lowest (0.38) at −0.60 eV."]}, "run_times": {"this_property": ["Our DFT code, r²SCAN single point with density of states (8 atoms, 845 k-points, 5,184-point k-mesh for the density of states): 27 s on 16 vCPUs (AMD EPYC)."]}}